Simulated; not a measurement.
{"formula": "(ClO2)BF4", "space_group": "Cc", "property": "Bader charges", "method": {"name": "r²SCAN+rVV10, with Bader's analysis of the density", "program": "our DFT code", "known_error": "In our tests on over 100 crystals, our DFT code's and VASP's mean charges of an element differed by 0.01 e in the median, and by about 0.3 e at most, in perchlorates, where our DFT code's match a calculation with all the electrons."}, "notes": ["Sites are numbered by element in the order of the structure's list, and are given only where an element's atoms differ by 0.05 e or more.", "A Bader charge is not an oxidation state: in a salt it's usually smaller, and in an alloy it also counts how the atoms share the space.", "Our own script averages the atoms' charges, and gives any maximum of the density on a bond between two like atoms of a non-metal or metalloid to those atoms.", "The remaining notes are on the crystal's structure and ground state.", "In a crystal of molecules, the gap in r²SCAN+rVV10 was typically 35 to 45% narrower than by G₀W₀ in our tests."], "structure": {"cell": {"a": 5.226, "b": 8.246, "c": 9.389, "beta": 100}, "sites": [["B", "4a", 0, 0.0743, 0], ["Cl", "4a", 0.0024, 0.429, 0.2367], ["O", "4a", 0.4286, 0.2135, 0.8029], ["O", "4a", 0.4496, 0.0798, 0.2972], ["F", "4a", 0.1454, 0.2093, 0.048], ["F", "4a", 0.1423, 0.0684, 0.5482], ["F", "4a", 0.2632, 0.4264, 0.5471], ["F", "4a", 0.4526, 0.4299, 0.3457]], "relaxed_in": "r²SCAN+rVV10", "starting_structure": "a measured one from the Crystallography Open Database"}, "values": {"mean_charges_e": {"B": 2.52, "Cl": 2.46, "O": -0.85, "F": -0.82}, "charges_of_unlike_sites_e": {"F1": -0.85, "F2": -0.78, "F3": -0.85, "F4": -0.79}, "mean_basin_volumes_Å3": {"B": 1.0, "Cl": 10.3, "O": 15.1, "F": 14.5}}, "ground_state": {"method": "r²SCAN+rVV10", "program": "our DFT code", "energy_above_hull_meV_per_atom": 0, "magnetic_order": "none"}, "notes_on_the_results": {"notes": ["The remaining notes are on the crystal's structure and ground state.", "Its volume ends 12% smaller than in the measured structure from which it began. The calculation leaves out thermal and zero-point expansion."]}, "run_times": {"this_property": ["Our DFT code, r²SCAN+rVV10 single point with Bader charges (16 atoms, 196 k-points): 16 s on 16 vCPUs (AMD EPYC)."]}}